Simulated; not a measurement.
{"material": "amorphous GeO₂ on SiGe", "family": "amorphous insulators on silicon, germanium and other cubic channels", "design": {"channel": "SiGe", "host": "Ge", "guest": null, "share": 0.4, "nitrogen": 0}, "what": "one periodic stack of amorphous GeO₂ and SiGe(001), with two interfaces", "formula": "Ge88O104Si44", "method": "A stack is periodic, with two abrupt interfaces on SiGe(001), and has no native oxide, interlayer, hydrogen or fixed charge. The insulator has just enough extra anions to take the electrons of the faces' cut bonds. The channel is an unstrained, ordered cell of eight atoms, and not a random alloy. The insulator was melted and quenched between the faces by the learned potential PET-MAD, with every mass set to 25 u, under restraints that keep the channel whole, its back bonds free of anions, the anions apart and the film unpolarised. Then r²SCAN relaxed it for up to about eight steps at one k-point, with the channel's inner planes held, and lined up the two sides by the potentials at their atoms. The insulator's edges are medians over 6 cells of the glass alone, which PET-MAD quenched and r²SCAN relaxed. They are from PBE0 with 1/ε∞ of exact exchange, in one snapshot of PET-MAD's zero-point and 300 K vibrations. The channel's edges are HSE06's at r²SCAN's lattice, with the valence edge raised as spin–orbit coupling raises r²SCAN's. The code is our DFT code, but for the channel's lattice and spin–orbit shift and the glass's ε∞, which are VASP's.", "check_against_measurements": {"summary": "This method failed its check, against internal photoemission from one group on 12 channels and photoemission from seven groups on silicon. Between channels, a change in the insulator's conduction edge over the channel's valence edge was 0.68 eV off (root mean square), where 0.5 was allowed and predicting no change gives 0.70. A change of insulator was 0.69 eV off for electrons, against 0.64, and 0.87 for holes, against 0.92. Without silica, both were about twice as far off as predicting no change. Against internal photoemission, the conduction edges of insulators other than silica lay 0.5 eV too low on silicon, on average, and 0.5 eV too high on germanium. Barriers for holes were 0.7 eV too high on average, and Al₂O₃'s and HfO₂'s on silicon 0.9 to 2.3 eV too high. Nine of the alloy channels weren't compared, SiGe among them. The channel's gap, which the barrier for electrons subtracts, is unchecked, as are the density, the permittivity and the bonds.", "properties": {}}, "caveats": ["The potential feels no long-range field, and it sets where the ions near the interface end up, and so the interface's dipole. Melting eight pairs again in r²SCAN moved their mean barriers by up to 0.7 eV, and the standard errors leave that out.", "A stack has a gap if r²SCAN gives it over 0.3 eV at its one k-point. The others are averaged in, and the mean is unsound if they are the majority.", "By our own rule, a cell is partly crystallised if its cations' strongest Bragg peak is over half a perfect crystal's. Glassy ones have 0.15 to 0.4 of it, and some lie between.", "The hybrid's gaps of these glasses can miss those of real films by about 2 eV either way. Silica's is 9.9 eV against a measured 8.9 (Afanas'ev and Stesmans, 2000)."], "this_stack": {"electron_barrier_ev": null, "hole_barrier_ev": null, "r2scan_gap_at_one_k_point_ev": 0.076}, "mean_of_all_stacks": {"electron_barrier_ev": null, "hole_barrier_ev": null, "percent_with_a_gap": 40.0}, "partly_crystallised": false, "strongest_bragg_peak_of_the_cations": 0.182, "mean_atom_of_the_channel_faces": {"bonds_to_insulator_anions": 2.188, "bonds_to_insulator_cations": 0.0, "bonds_along_the_face": 0.0, "share_with_under_four_bonds": 0.0}, "largest_force_left_ev_angstrom": 0.088, "quench_ps": 14.7, "structure_from_learned_potential": {"lattice_angstrom": [[11.106, 0.0, 0.0], [0.0, 11.106, 0.0], [0.0, 0.0, 33.789]], "sites_fractional": [["Si", 0.0377, 0.0362, 0.4124], ["Ge", 0.2395, 0.2581, 0.4138], ["Si", 0.0159, 0.5429, 0.4142], ["Ge", 0.2321, 0.7451, 0.4051], ["Si", 0.5157, 0.0597, 0.4306], ["Ge", 0.7504, 0.2189, 0.4098], ["Si", 0.5258, 0.5227, 0.4143], ["Ge", 0.7162, 0.7438, 0.4003], ["Si", 0.1117, 0.3869, 0.3734], ["Ge", 0.3891, 0.1299, 0.3756], ["Si", 0.117, 0.8854, 0.3681], ["Ge", 0.3848, 0.6229, 0.3706], ["Si", 0.6263, 0.3737, 0.3742], ["Ge", 0.8897, 0.117, 0.3675], ["Si", 0.5952, 0.8899, 0.3682], ["Ge", 0.8759, 0.6281, 0.3681], ["Si", 0.0046, 0.2546, 0.3293], ["Ge", 0.2545, 0.0066, 0.3307], ["Si", 0.0012, 0.7537, 0.328], ["Ge", 0.2463, 0.5008, 0.3307], ["Si", 0.5062, 0.2523, 0.3309], ["Ge", 0.7449, 0.9957, 0.3294], ["Si", 0.5007, 0.7503, 0.3275], ["Ge", 0.7478, 0.4963, 0.3298], ["Si", 0.1223, 0.125, 0.2876], ["Ge", 0.3778, 0.375, 0.2876], ["Si", 0.1223, 0.625, 0.2876], ["Ge", 0.3778, 0.875, 0.2876], ["Si", 0.6223, 0.125, 0.2876], ["Ge", 0.8778, 0.375, 0.2876], ["Si", 0.6223, 0.625, 0.2876], ["Ge", 0.8778, 0.875, 0.2876], ["Si", 0.0027, 0.0, 0.2465], ["Ge", 0.2472, 0.25, 0.2465], ["Si", 0.0027, 0.5, 0.2465], ["Ge", 0.2472, 0.75, 0.2465], ["Si", 0.5027, 0.0, 0.2465], ["Ge", 0.7472, 0.25, 0.2465], ["Si", 0.5027, 0.5, 0.2465], ["Ge", 0.7472, 0.75, 0.2465], ["Si", 0.1223, 0.375, 0.2054], ["Ge", 0.3778, 0.125, 0.2054], ["Si", 0.1223, 0.875, 0.2054], ["Ge", 0.3778, 0.625, 0.2054], ["Si", 0.6223, 0.375, 0.2054], ["Ge", 0.8778, 0.125, 0.2054], ["Si", 0.6223, 0.875, 0.2054], ["Ge", 0.8778, 0.625, 0.2054], ["Si", 0.0027, 0.25, 0.1643], ["Ge", 0.2472, 0.0, 0.1643], ["Si", 0.0027, 0.75, 0.1643], ["Ge", 0.2472, 0.5, 0.1643], ["Si", 0.5027, 0.25, 0.1643], ["Ge", 0.7472, 0.0, 0.1643], ["Si", 0.5027, 0.75, 0.1643], ["Ge", 0.7472, 0.5, 0.1643], ["Si", 0.1223, 0.125, 0.1233], ["Ge", 0.3778, 0.375, 0.1233], ["Si", 0.1223, 0.625, 0.1233], ["Ge", 0.3778, 0.875, 0.1233], ["Si", 0.6223, 0.125, 0.1233], ["Ge", 0.8778, 0.375, 0.1233], ["Si", 0.6223, 0.625, 0.1233], ["Ge", 0.8778, 0.875, 0.1233], ["Si", 0.9994, 0.004, 0.0837], ["Ge", 0.2501, 0.2503, 0.0822], ["Si", 0.0007, 0.5078, 0.0792], ["Ge", 0.2433, 0.75, 0.0801], ["Si", 0.4976, 0.0015, 0.0829], ["Ge", 0.7427, 0.2558, 0.0823], ["Si", 0.5039, 0.4963, 0.0821], ["Ge", 0.752, 0.7465, 0.0808], ["Si", 0.1299, 0.3824, 0.0415], ["Ge", 0.3952, 0.141, 0.0411], ["Si", 0.1137, 0.8827, 0.0412], ["Ge", 0.3861, 0.6277, 0.0412], ["Si", 0.6085, 0.3619, 0.0389], ["Ge", 0.8865, 0.1423, 0.0446], ["Si", 0.6125, 0.8702, 0.0442], ["Ge", 0.8891, 0.6414, 0.0326], ["Si", 0.0337, 0.2378, 0.0022], ["Ge", 0.2367, 0.0258, 0.0071], ["Si", 0.9749, 0.8313, 0.9883], ["Ge", 0.2787, 0.4848, 0.9982], ["Si", 0.4876, 0.2759, 0.9801], ["Ge", 0.7473, 0.0076, 0.0135], ["Si", 0.5656, 0.7578, 0.9862], ["Ge", 0.7224, 0.5168, 0.0045], ["O", 0.0413, 0.1584, 0.6683], ["O", 0.9501, 0.4098, 0.6796], ["O", 0.4328, 0.7436, 0.5004], ["O", 0.1101, 0.9319, 0.704], ["O", 0.6641, 0.4556, 0.743], ["O", 0.5482, 0.8547, 0.6277], ["O", 0.7311, 0.6685, 0.6131], ["Ge", 0.787, 0.3077, 0.4978], ["O", 0.4742, 0.6372, 0.7275], ["O", 0.8679, 0.0465, 0.8049], ["Ge", 0.2167, 0.9083, 0.5574], ["O", 0.4331, 0.1502, 0.9603], ["O", 0.6245, 0.8069, 0.5485], ["O", 0.3401, 0.7581, 0.6643], ["Ge", 0.9367, 0.9039, 0.8121], ["Ge", 0.399, 0.7974, 0.619], ["Ge", 0.1281, 0.2439, 0.7802], ["O", 0.6703, 0.6282, 0.8227], ["Ge", 0.4372, 0.0859, 0.9131], ["O", 0.8493, 0.8974, 0.9946], ["O", 0.9415, 0.4857, 0.7499], ["O", 0.1381, 0.1351, 0.4236], ["O", 0.3009, 0.1225, 0.8908], ["O", 0.6576, 0.0904, 0.4238], ["Ge", 0.9726, 0.2729, 0.9123], ["Ge", 0.0996, 0.6564, 0.565], ["O", 0.3074, 0.9131, 0.6002], ["Ge", 0.5341, 0.1784, 0.5117], ["Ge", 0.8644, 0.4423, 0.5742], ["Ge", 0.3095, 0.4761, 0.8292], ["O", 0.4365, 0.3797, 0.7212], ["O", 0.1939, 0.5954, 0.6015], ["O", 0.702, 0.4322, 0.4825], ["O", 0.4423, 0.0759, 0.8146], ["O", 0.7901, 0.2338, 0.9162], ["O", 0.2546, 0.9534, 0.9604], ["O", 0.8024, 0.9798, 0.9124], ["O", 0.9817, 0.7096, 0.7324], ["Ge", 0.5825, 0.5519, 0.8577], ["Ge", 0.6827, 0.9502, 0.5369], ["O", 0.0125, 0.1778, 0.7523], ["O", 0.8121, 0.662, 0.9002], ["Ge", 0.7087, 0.3774, 0.921], ["O", 0.2476, 0.7627, 0.7425], ["O", 0.4437, 0.3013, 0.5252], ["O", 0.9756, 0.7827, 0.4937], ["O", 0.62, 0.6303, 0.4252], ["O", 0.9769, 0.3013, 0.9633], ["O", 0.2577, 0.7517, 0.9068], ["O", 0.1182, 0.3171, 0.8932], ["Ge", 0.3631, 0.8714, 0.4817], ["O", 0.6707, 0.8467, 0.8661], ["O", 0.2511, 0.5288, 0.9488], ["O", 0.5572, 0.6437, 0.8991], ["O", 0.0403, 0.613, 0.9151], ["O", 0.6491, 0.42, 0.875], ["Ge", 0.3307, 0.6778, 0.7086], ["O", 0.1263, 0.1327, 0.9895], ["O", 0.2135, 0.5425, 0.8623], ["O", 0.8201, 0.5608, 0.5413], ["O", 0.4236, 0.7652, 0.9736], ["O", 0.0545, 0.6162, 0.6675], ["O", 0.9775, 0.7439, 0.585], ["Ge", 0.4169, 0.2227, 0.8027], ["O", 0.1525, 0.1473, 0.8232], ["O", 0.0726, 0.9719, 0.5682], ["O", 0.2667, 0.4927, 0.7804], ["O", 0.7721, 0.6791, 0.484], ["O", 0.8099, 0.8462, 0.4272], ["O", 0.9467, 0.5249, 0.4563], ["O", 0.8682, 0.0182, 0.7167], ["Ge", 0.6901, 0.5678, 0.5082], ["Ge", 0.868, 0.1134, 0.7581], ["Ge", 0.9928, 0.0165, 0.6845], ["O", 0.2591, 0.3256, 0.4624], ["O", 0.1282, 0.6324, 0.4223], ["Ge", 0.6793, 0.7868, 0.8176], ["O", 0.84, 0.2514, 0.4532], ["O", 0.2968, 0.9699, 0.5171], ["O", 0.7593, 0.4267, 0.6126], ["Ge", 0.4169, 0.9103, 0.8116], ["O", 0.4249, 0.6787, 0.5859], ["O", 0.9836, 0.8887, 0.8618], ["Ge", 0.7071, 0.0971, 0.9239], ["Ge", 0.1955, 0.6075, 0.9092], ["O", 0.884, 0.3273, 0.5387], ["O", 0.7672, 0.4781, 0.9552], ["O", 0.9479, 0.5723, 0.8339], ["O", 0.3221, 0.5168, 0.5202], ["O", 0.5611, 0.5597, 0.5353], ["O", 0.6711, 0.0841, 0.9738], ["O", 0.5794, 0.3227, 0.9461], ["O", 0.4659, 0.4646, 0.4536], ["O", 0.0096, 0.1166, 0.9023], ["O", 0.4774, 0.1635, 0.4635], ["Ge", 0.726, 0.5444, 0.6465], ["Ge", 0.5411, 0.4984, 0.7139], ["O", 0.2966, 0.2479, 0.7688], ["O", 0.4417, 0.9281, 0.9091], ["Ge", 0.2061, 0.2188, 0.8657], ["Ge", 0.9505, 0.5702, 0.7053], ["Ge", 0.9245, 0.5628, 0.8848], ["O", 0.0154, 0.8695, 0.9433], ["O", 0.1535, 0.3313, 0.7273], ["Ge", 0.1035, 0.5088, 0.6339], ["O", 0.9973, 0.4878, 0.5948], ["O", 0.4835, 0.9357, 0.4548], ["Ge", 0.956, 0.8961, 0.5943], ["Ge", 0.6663, 0.7993, 0.5991], ["O", 0.8919, 0.4071, 0.8941], ["O", 0.0666, 0.8851, 0.7843], ["O", 0.9397, 0.9394, 0.6426], ["O", 0.5631, 0.862, 0.7936], ["Ge", 0.3717, 0.3968, 0.4897], ["Ge", 0.2887, 0.4186, 0.7343], ["O", 0.6533, 0.8086, 0.951], ["O", 0.0673, 0.3639, 0.8085], ["O", 0.7868, 0.9728, 0.5007], ["O", 0.5817, 0.51, 0.6638], ["O", 0.9844, 0.9957, 0.4548], ["Ge", 0.4195, 0.6327, 0.5364], ["O", 0.6859, 0.2074, 0.5193], ["O", 0.5483, 0.3058, 0.7983], ["O", 0.5813, 0.1176, 0.8934], ["O", 0.5959, 0.6182, 0.9954], ["O", 0.3308, 0.3149, 0.8428], ["O", 0.3743, 0.3641, 0.9856], ["O", 0.804, 0.3717, 0.8082], ["O", 0.2044, 0.7577, 0.5432], ["Ge", 0.6792, 0.7446, 0.9048], ["O", 0.0514, 0.575, 0.5241], ["Ge", 0.0664, 0.3072, 0.6821], ["Ge", 0.0957, 0.8124, 0.7385], ["Ge", 0.9575, 0.9664, 0.9055], ["O", 0.1659, 0.3686, 0.6462], ["O", 0.823, 0.8036, 0.7982], ["Ge", 0.9381, 0.4546, 0.7991], ["Ge", 0.3408, 0.8441, 0.9377], ["Ge", 0.9288, 0.6296, 0.4963], ["O", 0.2519, 0.8327, 0.4486], ["O", 0.8035, 0.5989, 0.6869], ["O", 0.5494, 0.0364, 0.5372], ["O", 0.7851, 0.9183, 0.5833], ["O", 0.7411, 0.2038, 0.7511], ["O", 0.4514, 0.5355, 0.8312], ["Ge", 0.689, 0.3341, 0.7748], ["O", 0.2593, 0.5386, 0.7011], ["Ge", 0.8825, 0.8864, 0.4699]]}, "structure_after_r2scan": {"lattice_angstrom": [[11.106, 0.0, 0.0], [0.0, 11.106, 0.0], [0.0, 0.0, 33.789]], "sites_fractional": [["Si", 0.0306, 0.0292, 0.4089], ["Ge", 0.2313, 0.248, 0.4121], ["Si", 0.0202, 0.5314, 0.4081], ["Ge", 0.2297, 0.7383, 0.4047], ["Si", 0.51, 0.041, 0.4252], ["Ge", 0.7453, 0.2149, 0.4092], ["Si", 0.5253, 0.5134, 0.4133], ["Ge", 0.707, 0.7396, 0.4027], ["Si", 0.1131, 0.3779, 0.3702], ["Ge", 0.3832, 0.1298, 0.3746], ["Si", 0.1184, 0.8794, 0.3676], ["Ge", 0.3845, 0.6205, 0.3712], ["Si", 0.6264, 0.3706, 0.3733], ["Ge", 0.8844, 0.1174, 0.3661], ["Si", 0.594, 0.8862, 0.3678], ["Ge", 0.874, 0.6337, 0.3692], ["Si", 0.0015, 0.251, 0.3276], ["Ge", 0.253, 0.0045, 0.3301], ["Si", 0.9998, 0.7532, 0.3274], ["Ge", 0.247, 0.4993, 0.3299], ["Si", 0.5041, 0.2507, 0.3304], ["Ge", 0.7424, 0.9922, 0.3286], ["Si", 0.4987, 0.7479, 0.3272], ["Ge", 0.7481, 0.4975, 0.3299], ["Si", 0.1223, 0.125, 0.2876], ["Ge", 0.3778, 0.375, 0.2876], ["Si", 0.1223, 0.625, 0.2876], ["Ge", 0.3778, 0.875, 0.2876], ["Si", 0.6223, 0.125, 0.2876], ["Ge", 0.8778, 0.375, 0.2876], ["Si", 0.6223, 0.625, 0.2876], ["Ge", 0.8778, 0.875, 0.2876], ["Si", 0.0027, 0.0, 0.2465], ["Ge", 0.2472, 0.25, 0.2465], ["Si", 0.0027, 0.5, 0.2465], ["Ge", 0.2472, 0.75, 0.2465], ["Si", 0.5027, 0.0, 0.2465], ["Ge", 0.7472, 0.25, 0.2465], ["Si", 0.5027, 0.5, 0.2465], ["Ge", 0.7472, 0.75, 0.2465], ["Si", 0.1223, 0.375, 0.2054], ["Ge", 0.3778, 0.125, 0.2054], ["Si", 0.1223, 0.875, 0.2054], ["Ge", 0.3778, 0.625, 0.2054], ["Si", 0.6223, 0.375, 0.2054], ["Ge", 0.8778, 0.125, 0.2054], ["Si", 0.6223, 0.875, 0.2054], ["Ge", 0.8778, 0.625, 0.2054], ["Si", 0.0027, 0.25, 0.1643], ["Ge", 0.2472, 0.0, 0.1643], ["Si", 0.0027, 0.75, 0.1643], ["Ge", 0.2472, 0.5, 0.1643], ["Si", 0.5027, 0.25, 0.1643], ["Ge", 0.7472, 0.0, 0.1643], ["Si", 0.5027, 0.75, 0.1643], ["Ge", 0.7472, 0.5, 0.1643], ["Si", 0.1223, 0.125, 0.1233], ["Ge", 0.3778, 0.375, 0.1233], ["Si", 0.1223, 0.625, 0.1233], ["Ge", 0.3778, 0.875, 0.1233], ["Si", 0.6223, 0.125, 0.1233], ["Ge", 0.8778, 0.375, 0.1233], ["Si", 0.6223, 0.625, 0.1233], ["Ge", 0.8778, 0.875, 0.1233], ["Si", 0.9995, 0.002, 0.0835], ["Ge", 0.2544, 0.245, 0.0822], ["Si", 0.003, 0.5055, 0.0789], ["Ge", 0.2438, 0.751, 0.0812], ["Si", 0.4991, 0.0004, 0.0823], ["Ge", 0.7445, 0.2536, 0.083], ["Si", 0.5118, 0.492, 0.0833], ["Ge", 0.7554, 0.7429, 0.081], ["Si", 0.1287, 0.3721, 0.0423], ["Ge", 0.3929, 0.1317, 0.0378], ["Si", 0.1126, 0.8758, 0.0412], ["Ge", 0.3754, 0.6102, 0.0464], ["Si", 0.6093, 0.356, 0.0394], ["Ge", 0.8822, 0.1365, 0.0437], ["Si", 0.6147, 0.8641, 0.0451], ["Ge", 0.8885, 0.6343, 0.0313], ["Si", 0.0352, 0.2266, 0.0031], ["Ge", 0.2352, 0.0126, 0.0065], ["Si", 0.9736, 0.8179, 0.9904], ["Ge", 0.2787, 0.4715, 0.0014], ["Si", 0.4768, 0.2601, 0.9823], ["Ge", 0.7469, 0.9973, 0.0132], ["Si", 0.5689, 0.7453, 0.9888], ["Ge", 0.7245, 0.5052, 0.006], ["O", 0.033, 0.1488, 0.6687], ["O", 0.9388, 0.3862, 0.6936], ["O", 0.4272, 0.7377, 0.501], ["O", 0.1117, 0.9334, 0.7065], ["O", 0.6585, 0.4374, 0.7431], ["O", 0.5334, 0.833, 0.625], ["O", 0.7309, 0.662, 0.6224], ["Ge", 0.7806, 0.2828, 0.4979], ["O", 0.4663, 0.622, 0.7283], ["O", 0.866, 0.0208, 0.8049], ["Ge", 0.2052, 0.8952, 0.5555], ["O", 0.4116, 0.1492, 0.9552], ["O", 0.631, 0.7807, 0.549], ["O", 0.3295, 0.724, 0.6612], ["Ge", 0.9385, 0.8809, 0.8137], ["Ge", 0.3865, 0.773, 0.6164], ["Ge", 0.1274, 0.2241, 0.7811], ["O", 0.6741, 0.5995, 0.8246], ["Ge", 0.4401, 0.0673, 0.9128], ["O", 0.8554, 0.8993, 0.9919], ["O", 0.9813, 0.5203, 0.7562], ["O", 0.1321, 0.1242, 0.4229], ["O", 0.3132, 0.0806, 0.882], ["O", 0.6502, 0.0888, 0.423], ["Ge", 0.9798, 0.2527, 0.9134], ["Ge", 0.0824, 0.6495, 0.5616], ["O", 0.2902, 0.8877, 0.5995], ["Ge", 0.5239, 0.1517, 0.5073], ["Ge", 0.8483, 0.4042, 0.5795], ["Ge", 0.3156, 0.4511, 0.8339], ["O", 0.4286, 0.3666, 0.7223], ["O", 0.1714, 0.5733, 0.5958], ["O", 0.7057, 0.4151, 0.4855], ["O", 0.4626, 0.0566, 0.8066], ["O", 0.7941, 0.2148, 0.9189], ["O", 0.2536, 0.9379, 0.9595], ["O", 0.8018, 0.9607, 0.9097], ["O", 0.9804, 0.7172, 0.7185], ["Ge", 0.5892, 0.5248, 0.8608], ["Ge", 0.6829, 0.928, 0.5373], ["O", 0.0083, 0.1602, 0.7537], ["O", 0.8176, 0.6419, 0.9002], ["Ge", 0.7068, 0.3537, 0.9251], ["O", 0.2465, 0.7556, 0.7402], ["O", 0.442, 0.281, 0.5217], ["O", 0.9832, 0.7645, 0.4753], ["O", 0.6193, 0.6194, 0.4263], ["O", 0.9835, 0.291, 0.9635], ["O", 0.2716, 0.7361, 0.9052], ["O", 0.1304, 0.2857, 0.8951], ["Ge", 0.3573, 0.8625, 0.4802], ["O", 0.6657, 0.8175, 0.8678], ["O", 0.2394, 0.5602, 0.9601], ["O", 0.5646, 0.6139, 0.9029], ["O", 0.0451, 0.6014, 0.9152], ["O", 0.6531, 0.391, 0.8776], ["Ge", 0.3237, 0.6597, 0.7083], ["O", 0.1276, 0.1226, 0.9892], ["O", 0.2254, 0.5068, 0.8707], ["O", 0.7863, 0.5301, 0.5574], ["O", 0.4262, 0.7522, 0.9768], ["O", 0.0323, 0.5837, 0.6611], ["O", 0.9624, 0.7334, 0.5833], ["Ge", 0.4225, 0.2044, 0.803], ["O", 0.1511, 0.1249, 0.8226], ["O", 0.0613, 0.9592, 0.5672], ["O", 0.2701, 0.4752, 0.7855], ["O", 0.7832, 0.6515, 0.4916], ["O", 0.7482, 0.8403, 0.4418], ["O", 0.9527, 0.5021, 0.4503], ["O", 0.8644, 0.0032, 0.7166], ["Ge", 0.6964, 0.5425, 0.5154], ["Ge", 0.8651, 0.0933, 0.7592], ["Ge", 0.9901, 0.0056, 0.6848], ["O", 0.2528, 0.3142, 0.4605], ["O", 0.1318, 0.6178, 0.4201], ["Ge", 0.6834, 0.758, 0.8198], ["O", 0.8393, 0.238, 0.4526], ["O", 0.2906, 0.9587, 0.517], ["O", 0.7625, 0.3998, 0.6237], ["Ge", 0.4312, 0.894, 0.8132], ["O", 0.4061, 0.655, 0.583], ["O", 0.9897, 0.872, 0.8627], ["Ge", 0.7081, 0.0779, 0.9235], ["Ge", 0.2005, 0.5971, 0.9124], ["O", 0.8601, 0.2921, 0.5428], ["O", 0.7651, 0.4645, 0.9557], ["O", 0.9567, 0.5545, 0.8359], ["O", 0.316, 0.5018, 0.5162], ["O", 0.5508, 0.5421, 0.5311], ["O", 0.6622, 0.0578, 0.9721], ["O", 0.5853, 0.2915, 0.9506], ["O", 0.4659, 0.4465, 0.4513], ["O", 0.0117, 0.0949, 0.9042], ["O", 0.4596, 0.136, 0.4608], ["Ge", 0.7225, 0.5282, 0.6512], ["Ge", 0.5342, 0.4834, 0.7154], ["O", 0.2987, 0.2324, 0.7711], ["O", 0.4543, 0.9099, 0.9138], ["Ge", 0.211, 0.1874, 0.8658], ["Ge", 0.9495, 0.5577, 0.7059], ["Ge", 0.9312, 0.5415, 0.8864], ["O", 0.0165, 0.8462, 0.9441], ["O", 0.1539, 0.3096, 0.7301], ["Ge", 0.0912, 0.4796, 0.6286], ["O", 0.9957, 0.4139, 0.5937], ["O", 0.4743, 0.9158, 0.4496], ["Ge", 0.9446, 0.8856, 0.5941], ["Ge", 0.6608, 0.7795, 0.6005], ["O", 0.9041, 0.3855, 0.8941], ["O", 0.0656, 0.8591, 0.7848], ["O", 0.9431, 0.9248, 0.6431], ["O", 0.5724, 0.8362, 0.794], ["Ge", 0.37, 0.3802, 0.487], ["Ge", 0.2836, 0.4037, 0.7387], ["O", 0.6603, 0.7867, 0.9532], ["O", 0.0677, 0.3442, 0.809], ["O", 0.8168, 0.9436, 0.5121], ["O", 0.5741, 0.4977, 0.6657], ["O", 0.962, 0.991, 0.4493], ["Ge", 0.4134, 0.6166, 0.5328], ["O", 0.6773, 0.1738, 0.5124], ["O", 0.5509, 0.2939, 0.8003], ["O", 0.5833, 0.1007, 0.8926], ["O", 0.5959, 0.606, 0.9988], ["O", 0.3373, 0.2884, 0.8446], ["O", 0.3787, 0.3687, 0.9792], ["O", 0.8113, 0.3637, 0.8041], ["O", 0.1849, 0.7469, 0.5389], ["Ge", 0.6831, 0.7192, 0.9075], ["O", 0.0203, 0.5593, 0.5249], ["Ge", 0.0599, 0.2938, 0.686], ["Ge", 0.0947, 0.8039, 0.7367], ["Ge", 0.9581, 0.945, 0.9072], ["O", 0.1602, 0.3548, 0.6505], ["O", 0.8282, 0.7755, 0.8012], ["Ge", 0.9476, 0.445, 0.7988], ["Ge", 0.345, 0.8278, 0.9396], ["Ge", 0.9374, 0.617, 0.4855], ["O", 0.24, 0.8199, 0.4499], ["O", 0.7959, 0.5762, 0.6934], ["O", 0.5457, 0.0071, 0.5335], ["O", 0.7723, 0.9069, 0.588], ["O", 0.7372, 0.1835, 0.7535], ["O", 0.4558, 0.5136, 0.8351], ["Ge", 0.6894, 0.3185, 0.775], ["O", 0.2435, 0.5239, 0.7068], ["Ge", 0.8745, 0.877, 0.4683]]}, "definitions": "The barrier for holes is the channel's valence edge less the insulator's, and that for electrons is the insulator's conduction edge less the channel's. By our own rule, the glass's valence edge passes over one filled level for every 20 anions, which in oxides usually puts it 0.2 to 0.7 eV under the highest, and with nitrogen can put it further. Its conduction edge passes over up to as many empty levels that are spread over fewer than ten atoms.", "notes_on_the_results": {"why_null": "Most of this design's stacks have no gap, so charge can cross their interfaces and pin the line-up. The mean barriers are left null, as are those of each stack with no gap."}, "run_times": ["r²SCAN and HSE06 on the channel's crystal in our DFT code (8 atoms): 40 s on 16 vCPUs (AMD EPYC).", "melt, quench and vibrations of the glass with PET-MAD, 6 runs (114 atoms): 2,234 to 2,953 s each on 4 vCPUs (AMD EPYC).", "r²SCAN relaxation of the glass in our DFT code, 6 runs (114 atoms): 148 to 634 s each on 16 vCPUs (AMD EPYC, Intel Xeon).", "levels of the glass in our DFT code, once with HSE06 and twice with dielectric-dependent PBE0, 6 runs (114 atoms): 408 to 4,064 s each on 16 vCPUs (AMD EPYC, Intel Xeon).", "melt and quench of the insulator on the channel with PET-MAD, 10 runs (236 atoms): 1,265 to 1,844 s each on 16 vCPUs (AMD EPYC).", "r²SCAN relaxation of the stack in our DFT code, 10 runs (236 atoms): 173 to 905 s each on 16 vCPUs (AMD EPYC, Intel Xeon)."]}